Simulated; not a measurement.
{"material": "amorphous SiO₂/largely crystalline HfO₂ with an oxide layer of Cs, at 3.6×10¹⁴ cations/cm²", "family": "thinner and thicker dipole layers between amorphous silica and largely crystalline hafnia", "design": {"dopant": "Cs", "codopant": null, "share": 50, "cations": 4}, "added_cations_1e14_per_cm2": {"Cs": 3.63}, "method": "Learned potentials made this structure. NEP89 quenched the two films, and PET-MAD relaxed them, and then, with every mass set to 25 u, melted the middle of the stack at 5000 K, held it at 3200 K for 4.5 ps, cooled it to 1400 K in 9 ps and then to 100 K, and relaxed it. r²SCAN at 500 eV (PAW, Γ point, dipole correction) then relaxed it for up to 12 steps, towards 0.12 eV/Å. Atoms tagged 0 stayed where the potentials put them, and those tagged 2 moved as one body. The undoped stacks' and crystalline oxides' values were calculated beforehand in the DFT code, with the same PAW files. A threshold shift is the vacuum step of a blank, which is the same stack with a layer of HfO₂, less this stack's. The blank's layer has as many cations as this one. What HSE06 adds to the blank is taken from a blank with eight. No cell was tested for whether bonds still join the silica to the hafnia.", "check_against_measurements": "At this dose the method failed its check. With La, Al and Y, mean shifts from the blank were 0.165 V off, where predicting no shift gives 0.166, though the three came out in the measured order. From the stack with no layer, which wasn't the check's zero, they were 0.05 V off. The measured values were interpolated or scaled from other doses, and the other elements and quantities are unchecked at this one. No measured shift was compared for Cs.", "limits": "There is no silicon channel, gate metal or fixed charge, and the layer was put at the interface by hand. The potentials have no explicit long-range electrostatics. PET-MAD's energies favour large dipoles more than r²SCAN's do, so it probably exaggerates differences between layers. The slab's free faces can set its gap. The melt's height is fixed by an assumed volume for each oxide, which the added thickness mostly repeats.", "note": "This is one small glass. Its step scatters from glass to glass by 0.6 to 1.2 V, depending on the layer, so only the mean of many is a prediction. A state's shares are as the DFT code divides it among the atoms, and another division would give other shares.", "zero_of_the_shifts": "The blank only adds HfO₂ to HfO₂, which should shift nothing, yet its vacuum step lies 0.21 ± 0.05 V from that of the stack with no layer, for an unknown cause. So the zero of these shifts is unsure by about that much, and those from the blank were mostly more negative than the measured ones.", "threshold_shift_of_all_cells_V": {"mean": -1.535, "standard_error": 0.116, "cells": 126, "mean_from_the_stack_with_no_layer": -1.317}, "r2SCAN": {"vacuum_step_hafnia_less_silica_eV": 2.793, "slab_gap_eV": 1.138, "highest_filled_state_shares": {"O": 0.95, "Si": 0.0, "Hf": 0.05, "Cs": 0.0}, "lowest_empty_state_shares": {"O": 0.61, "Si": 0.37, "Hf": 0.0, "Cs": 0.02}, "threshold_shift_V": -4.204, "largest_force_left_eV_per_angstrom": 0.08, "dopants": {"Cs": {"effective_coordination_number": 5.45, "oxygen_bond_angstrom": 3.038, "share_of_its_oxygens_on_Si": 0.67, "share_of_its_oxygens_on_Hf": 0.62}}, "Si_O_Si_bridges": 43, "oxygens_on_one_Si": 9, "O_O_bonds": 0}, "structure_from_the_learned_potentials": {"cell_angstrom": [10.5, 10.5, 29.0], "elements": "O Si O Si O O Si Si O Si O Si O O O O Si O O O O Si Si O O O Si O O O O O Si O O O O Si O O O O Si O O Si Si Si O O O Si O O Si O O O O O O Si Si O O O O O Si Si Si Si O Hf O O Hf O O O Hf Hf O O O Hf O Hf O Hf O O Hf O O O O Hf O O O O O Hf Hf O O Hf Hf O O Hf Hf O Hf O O Hf O O O O O O O O Hf O Hf O Hf O O O O O O Hf O O O Hf Hf Hf Cs Cs Cs O O Cs", "tags": "001110000111110001010111100110010101011101101011111100110110000000000011112222222112121111212222121111112121222222222121111222211122121211112111111111", "positions_angstrom": [[10.264, 2.8, 5.636], [2.263, 7.018, 7.18], [10.31, 2.578, 16.69], [6.972, 0.331, 12.393], [3.722, 6.815, 11.222], [3.798, 2.827, 8.425], [10.419, 5.594, 7.676], [8.931, 3.667, 6.145], [3.517, 6.931, 6.177], [4.507, 6.72, 12.687], [4.352, 1.052, 10.292], [3.51, 2.327, 9.89], [7.906, 4.356, 11.914], [4.109, 8.998, 9.993], [2.628, 7.058, 8.761], [5.298, 7.05, 8.001], [6.586, 6.3, 8.593], [8.524, 10.328, 12.396], [7.691, 7.498, 8.658], [8.602, 6.62, 10.92], [1.378, 5.684, 6.997], [9.942, 0.628, 12.448], [3.534, 8.697, 14.735], [8.922, 2.618, 10.074], [0.362, 0.308, 11.13], [4.754, 1.205, 6.484], [3.985, 2.627, 6.821], [6.244, 10.011, 11.171], [0.191, 0.128, 13.745], [5.816, 10.239, 8.455], [1.142, 0.468, 6.266], [4.46, 9.265, 15.981], [9.658, 3.0, 8.706], [2.669, 9.979, 14.211], [2.437, 2.69, 6.272], [1.718, 1.724, 15.105], [10.167, 6.987, 8.452], [7.246, 5.768, 11.379], [2.608, 3.041, 10.882], [6.288, 0.278, 13.83], [7.506, 3.908, 5.358], [1.642, 8.448, 10.742], [5.192, 10.164, 9.97], [3.308, 9.922, 7.576], [9.545, 2.239, 12.501], [5.055, 7.336, 6.414], [0.562, 9.529, 10.154], [9.035, 7.466, 9.55], [6.386, 5.581, 10.023], [7.017, 1.904, 11.84], [9.583, 8.868, 10.082], [1.306, 2.904, 16.2], [1.452, 8.335, 6.672], [1.031, 9.946, 8.673], [3.043, 7.81, 10.153], [3.694, 5.624, 13.486], [5.306, 8.948, 6.19], [1.38, 4.296, 15.293], [6.164, 6.375, 12.432], [5.923, 6.235, 5.548], [10.247, 4.506, 8.858], [1.723, 9.815, 7.251], [6.281, 4.722, 6.12], [6.855, 5.044, 7.609], [4.933, 3.802, 6.192], [8.547, 2.899, 7.528], [9.44, 5.187, 6.455], [0.447, 2.175, 8.121], [0.943, 2.064, 6.551], [4.836, 10.209, 7.149], [1.348, 0.168, 14.917], [8.325, 2.817, 11.569], [0.748, 5.744, 19.86], [0.682, 9.674, 18.207], [0.697, 6.411, 23.578], [0.692, 8.853, 23.64], [9.446, 2.465, 23.217], [2.442, 6.46, 21.619], [4.192, 6.41, 23.576], [2.444, 1.213, 21.635], [2.443, 7.706, 23.208], [4.49, 3.487, 17.443], [0.723, 2.612, 19.532], [9.443, 9.185, 21.826], [7.438, 7.419, 18.729], [5.946, 2.465, 23.217], [7.517, 2.322, 18.89], [3.946, 9.324, 18.365], [5.844, 10.241, 18.011], [2.614, 6.382, 19.355], [5.94, 6.464, 21.619], [7.688, 9.665, 16.323], [0.696, 5.047, 22.101], [2.444, 3.931, 21.82], [7.694, 8.853, 23.641], [0.694, 3.609, 23.636], [1.031, 10.454, 20.002], [9.443, 7.709, 23.21], [4.421, 4.301, 15.604], [4.333, 2.351, 19.189], [2.455, 2.895, 17.342], [4.545, 7.576, 19.073], [9.352, 4.635, 18.182], [9.312, 6.218, 19.333], [4.194, 10.299, 22.117], [4.156, 10.412, 20.009], [9.446, 6.461, 21.622], [9.527, 2.6, 18.555], [7.695, 10.301, 22.12], [5.945, 3.935, 21.822], [7.695, 1.167, 23.594], [2.444, 2.462, 23.218], [0.694, 10.299, 22.118], [9.448, 3.931, 21.818], [7.697, 5.047, 22.099], [0.697, 1.166, 23.594], [4.192, 8.851, 23.638], [8.032, 9.357, 18.332], [4.195, 1.165, 23.593], [4.475, 8.159, 13.477], [4.143, 5.202, 20.027], [9.488, 0.348, 18.213], [9.801, 8.142, 18.387], [5.945, 9.189, 21.83], [7.697, 3.61, 23.632], [5.944, 1.217, 21.635], [5.943, 7.707, 23.208], [2.157, 8.211, 18.545], [5.962, 6.118, 19.421], [5.842, 4.828, 17.937], [4.194, 5.047, 22.101], [2.443, 9.186, 21.827], [7.692, 5.243, 20.084], [9.445, 1.212, 21.636], [2.956, 5.552, 17.545], [7.692, 6.412, 23.572], [2.592, 7.507, 15.235], [2.366, 1.536, 19.524], [5.541, 1.965, 16.451], [7.453, 10.258, 20.014], [4.193, 3.608, 23.634], [6.03, 0.116, 15.945], [2.927, 5.526, 15.567], [6.052, 1.227, 19.543], [9.509, 7.905, 14.973], [4.132, 2.484, 13.495], [7.684, 4.194, 15.77], [0.774, 9.816, 16.118], [2.514, 0.253, 17.929], [0.978, 5.034, 12.092]]}, "structure_after_r2SCAN": {"cell_angstrom": [10.5, 10.5, 29.0], "elements": "O Si O Si O O Si Si O Si O Si O O O O Si O O O O Si Si O O O Si O O O O O Si O O O O Si O O O O Si O O Si Si Si O O O Si O O Si O O O O O O Si Si O O O O O Si Si Si Si O Hf O O Hf O O O Hf Hf O O O Hf O Hf O Hf O O Hf O O O O Hf O O O O O Hf Hf O O Hf Hf O O Hf Hf O Hf O O Hf O O O O O O O O Hf O Hf O Hf O O O O O O Hf O O O Hf Hf Hf Cs Cs Cs O O Cs", "tags": "001110000111110001010111100110010101011101101011111100110110000000000011112222222112121111212222121111112121222222222121111222211122121211112111111111", "positions_angstrom": [[10.264, 2.8, 5.636], [2.263, 7.018, 7.18], [10.785, 2.54, 16.611], [7.111, 0.246, 12.347], [3.858, 6.822, 11.148], [3.798, 2.827, 8.425], [10.419, 5.594, 7.676], [8.931, 3.667, 6.145], [3.517, 6.931, 6.177], [4.644, 6.697, 12.632], [4.474, 1.104, 10.293], [3.584, 2.356, 9.925], [8.01, 4.293, 11.861], [4.091, 9.061, 9.981], [2.628, 7.058, 8.761], [5.298, 7.05, 8.001], [6.586, 6.3, 8.593], [8.671, 10.277, 12.343], [7.691, 7.498, 8.658], [8.657, 6.575, 10.882], [1.378, 5.684, 6.997], [10.08, 0.58, 12.46], [3.882, 8.71, 14.706], [8.977, 2.551, 10.062], [0.448, 0.309, 11.093], [4.754, 1.205, 6.484], [3.985, 2.627, 6.821], [6.356, 9.957, 11.105], [0.41, 0.029, 13.678], [5.816, 10.239, 8.455], [1.142, 0.468, 6.266], [4.878, 9.297, 15.872], [9.658, 3.0, 8.706], [2.959, 9.919, 14.096], [2.437, 2.69, 6.272], [1.98, 1.713, 14.841], [10.167, 6.987, 8.452], [7.331, 5.695, 11.349], [2.703, 3.092, 10.912], [6.438, 0.168, 13.763], [7.506, 3.908, 5.358], [1.666, 8.415, 10.734], [5.234, 10.172, 9.989], [3.308, 9.922, 7.576], [9.66, 2.192, 12.503], [5.055, 7.336, 6.414], [0.595, 9.508, 10.16], [9.044, 7.466, 9.554], [6.45, 5.529, 9.994], [7.132, 1.827, 11.813], [9.608, 8.861, 10.072], [1.736, 2.875, 16.018], [1.452, 8.335, 6.672], [1.031, 9.946, 8.673], [3.085, 7.815, 10.157], [3.807, 5.598, 13.384], [5.306, 8.948, 6.19], [1.753, 4.305, 15.165], [6.275, 6.307, 12.387], [5.923, 6.235, 5.548], [10.247, 4.506, 8.858], [1.723, 9.815, 7.251], [6.281, 4.722, 6.12], [6.855, 5.044, 7.609], [4.933, 3.802, 6.192], [8.547, 2.899, 7.528], [9.44, 5.187, 6.455], [0.447, 2.175, 8.121], [0.943, 2.064, 6.551], [4.836, 10.209, 7.149], [1.647, 0.133, 14.787], [8.428, 2.745, 11.579], [1.344, 5.736, 19.767], [1.238, 9.649, 18.144], [1.307, 6.394, 23.477], [1.302, 8.836, 23.539], [10.056, 2.448, 23.116], [3.052, 6.443, 21.519], [4.802, 6.393, 23.476], [3.053, 1.196, 21.535], [3.052, 7.689, 23.108], [4.988, 3.586, 17.365], [1.367, 2.591, 19.376], [10.053, 9.168, 21.726], [7.992, 7.429, 18.547], [6.555, 2.448, 23.116], [8.081, 2.313, 18.801], [4.479, 9.299, 18.281], [6.357, 10.246, 17.905], [3.208, 6.376, 19.32], [6.55, 6.447, 21.518], [8.201, 9.778, 16.185], [1.306, 5.03, 22.001], [3.053, 3.914, 21.719], [8.304, 8.836, 23.541], [1.304, 3.592, 23.535], [1.624, 10.415, 19.916], [10.053, 7.692, 23.109], [4.938, 4.442, 15.477], [4.885, 2.356, 19.024], [3.021, 2.858, 16.976], [5.103, 7.571, 19.001], [9.972, 4.614, 18.12], [9.915, 6.214, 19.256], [4.804, 10.282, 22.017], [4.72, 10.413, 19.9], [10.056, 6.444, 21.522], [10.108, 2.564, 18.512], [8.305, 10.284, 22.019], [6.555, 3.918, 21.722], [8.305, 1.15, 23.494], [3.054, 2.445, 23.117], [1.304, 10.282, 22.018], [10.057, 3.914, 21.717], [8.307, 5.03, 21.998], [1.307, 1.148, 23.493], [4.802, 8.834, 23.537], [8.569, 9.383, 18.208], [4.805, 1.148, 23.492], [4.712, 8.134, 13.382], [4.756, 5.178, 19.912], [10.057, 0.337, 18.168], [10.346, 8.129, 18.267], [6.555, 9.172, 21.729], [8.307, 3.593, 23.532], [6.554, 1.2, 21.535], [6.553, 7.69, 23.108], [2.71, 8.164, 18.426], [6.563, 6.134, 19.319], [6.417, 4.865, 17.799], [4.803, 5.03, 22.0], [3.053, 9.168, 21.726], [8.285, 5.264, 19.971], [10.054, 1.194, 21.536], [3.511, 5.431, 17.518], [8.302, 6.395, 23.472], [3.025, 7.487, 15.284], [2.969, 1.475, 19.466], [6.057, 2.033, 16.311], [7.995, 10.242, 19.886], [4.803, 3.591, 23.533], [6.48, 0.156, 15.902], [3.335, 5.498, 15.556], [6.61, 1.233, 19.462], [10.012, 7.669, 15.252], [4.499, 2.529, 13.523], [8.235, 4.116, 15.792], [1.181, 9.808, 16.043], [3.054, 0.228, 17.825], [1.126, 4.938, 12.358]]}, "run_times": ["melt and quench of 2 cells with the learned potential PET-MAD, 64 runs (150 atoms): 2,106 to 4,467 s each on 4 vCPUs (AMD EPYC, Intel Xeon).", "r²SCAN relaxation, 127 runs (150 atoms): 109 to 1,030 s each on 16 vCPUs (AMD EPYC, Intel Xeon).", "HSE06 single point, 4 runs (150 atoms): 405 to 669 s each on 16 vCPUs (AMD EPYC, Intel Xeon)."]}